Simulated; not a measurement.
{"formula": "LuVO3", "space_group": "Pnma", "property": "electronic permittivity and Born charges", "method": {"name": "HSE06 perturbation theory, with the ions held, on the structure from r²SCAN+U (U = 1 eV on V), in its magnetic order", "program": "dft", "known_error": "In our tests of HSE06 on 15 magnetic insulators, beside four in which it gave no value or didn't finish, the electronic permittivity was typically 6% from the measured one, and no crystal's mean error was much over 10%, except in two compounds of Eu, whose values were 20 and 51% too high."}, "notes": ["The indices and the reflectance, at normal incidence, hold well below the gap and above the vibrations, and the polarisability is by Clausius and Mossotti's relation. A single permittivity is a mean over directions, and the single index and the reflectance follow from the mean electronic permittivity. The principal indices are listed lowest first, and the birefringence is their spread.", "Tensors have x along a and y in the plane of a and b, and a Born tensor is that of the atom at its site's listed position, with a row for each direction of the field. An element's sites are numbered in the structure's order.", "The structure's stability wasn't tested in HSE06.", "The remaining notes are on the crystal's structure and ground state.", "In our tests on oxides, the gap in r²SCAN with a U missed measured ones by 0.5 eV on average, and was about as often too wide as too narrow.", "r²SCAN+U can choose the wrong magnetic order, or give one to a crystal that really has none."], "caution": "Some of these results are doubtful; see the notes after them.", "structure": {"cell": {"a": 5.634, "b": 7.479, "c": 5.195}, "sites": [["Lu", "4c", 0.0737, 0.25, 0.4784], ["V", "4a", 0, 0, 0], ["O", "4c", 0.4494, 0.25, 0.6252], ["O", "8d", 0.1863, 0.5617, 0.6912]], "relaxed_in": "r²SCAN+U (U = 1 eV on V)", "starting_structure": "a calculated one from the Materials Project"}, "values": {"electronic_permittivity": 4.7, "refractive_index": 2.17, "principal_refractive_indices": [2.144, 2.159, 2.198], "birefringence": 0.054, "reflectance_below_the_gap": 0.136, "electronic_polarisability_Å3_per_formula_unit": 7.21, "electronic_permittivity_tensor": [[4.66, 0, 0], [0, 4.6, 0], [0, 0, 4.83]], "born_charges_e": [{"site": "Lu", "mean": 3.76, "tensor": [[3.81, 0, 0.03], [0, 3.56, 0], [0.36, 0, 3.91]]}, {"site": "V", "mean": 3.51, "tensor": [[3.23, -0.38, -0.57], [-0.53, 3.65, -0.28], [-0.34, 0.08, 3.65]]}, {"site": "O1", "mean": -2.49, "tensor": [[-1.88, 0, -0.54], [0, -3.21, 0], [-0.47, 0, -2.38]]}, {"site": "O2", "mean": -2.39, "tensor": [[-2.58, 0.09, 0.54], [0.05, -2.0, 0], [0.51, -0.03, -2.59]]}]}, "ground_state": {"method": "r²SCAN+U", "program": "dft", "energy_above_hull_meV_per_atom": 0, "magnetic_order": "ferromagnetic"}, "notes_on_the_results": {"notes": ["Where the gap without exact exchange is narrow or closed, as it is here, HSE06's electronic permittivity can be far off."]}, "run_times": {"this_property": ["HSE06 single point (20 atoms, 36 k-points, spin-polarised): 9.5 min on 16 vCPUs (AMD EPYC).", "HSE06 DFPT permittivity and Born charges with their ground state (20 atoms, 36 k-points, spin-polarised): 74 min on 16 vCPUs (AMD EPYC).", "Together these used 22 vCPU-hours."]}}